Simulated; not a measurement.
{"formula": "Rb4La3CeS8", "space_group": "R-3m", "property": "effective masses", "method": {"name": "r²SCAN+rVV10 without spin–orbit coupling or phonons, as the bare bands' conductivity masses, averaged over each edge's carriers at 300 K", "program": "The DFT code and BoltzTraP2 26.3.1", "known_error": "We have no test on magnets or on bands as narrow as its holes', whose masses depend strongly on the functional, and whose real carriers often hop as small polarons."}, "notes": ["A carrier's mass is the harmonic mean over directions.", "The distance to the next band is the least at one k-point, among the states within 0.1 eV of the edge.", "A density-of-states mass is that of one band with both spins which would hold as many carriers.", "The moments are held in their order, which a real crystal may have lost at 300 K. Another order, even of nearly the same energy, can halve or double a heavy mass.", "Values are capped at 50 mₑ. A heavier mass is only rough, and the interpolation's noise can make it far too light.", "The calculated cell is nearly 4 copies of a smaller one. That folds the bands, so the next band can be the same one, brought from another wavevector.", "The remaining notes are on the crystal's structure and ground state.", "r²SCAN leaves the 4f electron of trivalent Ce at the Fermi level, which can make an insulator a metal. A partly filled 4f shell has several states in r²SCAN, and a calculation can end in one that is up to 0.1 eV per atom above the lowest.", "r²SCAN+rVV10 can choose the wrong magnetic order, or give one to a crystal that really has none."], "caution": "Some of these results are doubtful; see the notes after them.", "structure": {"cell": {"a": 8.566, "c": 22.802}, "sites": [["Rb", "3a", 0, 0, 0], ["Rb", "9e", 0.5, 0, 0], ["La", "9d", 0.5, 0, 0.5], ["Ce", "3b", 0, 0, 0.5], ["S", "6c", 0, 0, 0.2337], ["S", "18h", 0.1654, 0.8346, 0.5667]], "relaxed_in": "r²SCAN+rVV10", "starting_structure": "a calculated one from the Alexandria database"}, "values": {"electron_mass_mₑ": 1.3, "electron_masses_by_direction_mₑ": {"in the ab plane": 1.4, "along c": 1.2}, "electron_density_of_states_mass_mₑ": 1.4, "effective_density_of_conduction_states_at_300_K_per_cm3": 4e+19, "distance_to_the_next_conduction_band_of_its_spin_eV": 0.0, "distance_to_the_conduction_bottom_of_the_other_spin_eV": 0.04, "hole_mass_mₑ": "over 50", "hole_masses_by_direction_mₑ": {"in the ab plane": "over 50", "along c": "over 50"}, "hole_density_of_states_mass_mₑ": 16, "effective_density_of_valence_states_at_300_K_per_cm3": 1.6e+21, "distance_to_the_next_valence_band_of_its_spin_eV": 2.01, "distance_to_the_valence_top_of_the_other_spin_eV": 2.0}, "ground_state": {"method": "r²SCAN+rVV10", "program": "dft", "energy_above_hull_meV_per_atom": 0, "magnetic_order": "ferromagnetic", "kind_of_order_is_decided_in_this_method": false}, "notes_on_the_results": {"notes": ["Holes: 1900 mₑ in the ab plane and 3000 along c, with a harmonic mean of 2200. Their density-of-states mass, that of one band with both spins which would hold as many carriers as all their valleys do, is 15.9 mₑ. At the edge's own wavevector, the next band of its spin lies 2.01 eV lower. Among the states within 0.1 eV of the edge, that vertical distance is no smaller. The other spin's edge lies about 2.00 eV lower.", "The gap of these bands, 0.91 eV, is well under HSE06's, 3.07, so their edges may be other states than the real ones, or have other shapes.", "The conduction band may be cerium's 4f, which r²SCAN misplaces.", "The remaining notes are on the crystal's structure and ground state.", "The magnetic order is undecided, since the lowest states are too close to rank with confidence. The spins lie 8.6 Å or more apart and hardly couple, so they would be paramagnetic at all but the lowest temperatures.", "Beside the open 4f shell of trivalent Ce, the gap in r²SCAN+rVV10 usually opens at the 4f levels, and one of this size was typically a third of HSE06's in our tests."]}, "run_times": {"this_property": ["r²SCAN+rVV10 single point with band energies, 5 runs (16 atoms, 108 k-points, spin-polarised): from 39 s (bands at 19 k-points) to 3.5 min (bands at 320 k-points) on 16 vCPUs, summing to 8.3 min.", "BoltzTraP2, band interpolation and Boltzmann transport (16 atoms, 10 bands, 216 irreducible k-points): 6 s on 4 vCPUs (AMD EPYC).", "Together these used 2.2 vCPU-hours."]}}